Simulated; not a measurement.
{"formula": "Y2Pt2Ga3", "space_group": "C2/m", "property": "Bader charges", "method": {"name": "r²SCAN, with Bader's analysis of the density", "program": "our DFT code", "known_error": "In our tests on over 100 crystals, our DFT code's and VASP's mean charges of an element differed by 0.01 e in the median, and by about 0.3 e at most, in perchlorates, where our DFT code's match a calculation with all the electrons."}, "notes": ["Sites are numbered by element in the order of the structure's list, and are given only where an element's atoms differ by 0.05 e or more.", "A Bader charge is not an oxidation state: in a salt it's usually smaller, and in an alloy it also counts how the atoms share the space.", "Our own script averages the atoms' charges, and gives any maximum of the density on a bond between two like atoms of a non-metal or metalloid to those atoms.", "Electrons between the atoms, as in an electride, count as an atom's unless the density has a maximum there.", "The values leave out spin–orbit coupling."], "values": {"mean_charges_e": {"Y": 1.7, "Pt": -1.69, "Ga": -0.01}, "charges_of_unlike_sites_e": {"Ga1": 0.06, "Ga2": -0.05}, "mean_basin_volumes_Å3": {"Y": 15.3, "Pt": 25.5, "Ga": 17.1}}, "structure": {"cell": {"a": 10.122, "b": 4.293, "c": 6.67, "beta": 113.69}, "sites": [["Y", "4i", 0.3495, 0, 0.2252], ["Pt", "4i", 0.3586, 0, 0.7803], ["Ga", "2a", 0, 0, 0], ["Ga", "4i", 0.1156, 0, 0.4395]], "relaxed_in": "r²SCAN", "starting_structure": "a calculated one from the Alexandria database"}, "ground_state": {"method": "r²SCAN", "program": "our DFT code", "energy_above_hull_meV_per_atom": 93, "magnetic_order": "none"}, "run_times": {"this_property": ["Our DFT code, r²SCAN single point with Bader charges (7 atoms, 784 k-points): 14 s on 16 vCPUs (AMD EPYC)."]}}